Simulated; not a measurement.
{"formula": "Cu2HgSnSe4", "space_group": "Pmn2_1", "property": "phonon spectrum", "method": {"name": "harmonic phonons by finite displacements in r²SCAN+rVV10", "program": "The DFT code for the forces and phonopy 4.13 for the interpolation, with our own scripts for the force constants and sums", "known_error": "In our tests on crystals that r²SCAN makes metals without moments, the entropy at 298 K was typically 2% from the measured one and at worst 13% too low (13 crystals), the highest optical frequency at Γ, without any longitudinal shift, typically 4% and at worst 14% (14), and the zone's boundary wasn't tested."}, "notes": ["The force constants are from frozen waves at 8 distinct wavevectors, on a superlattice that is at least 13 Å across. The softest waves were calculated again with more k-points.", "The electrons are smeared by 0.15 eV, which weakens any anomaly that comes from the Fermi surface.", "The sums over the modes are given whether or not the crystal survives to each temperature, and leave out anharmonicity, thermal expansion and the electrons' part.", "The k-points can move a metal's low modes far: in our tests a denser mesh raised one by half in one metal, and made a large imaginary one real in another.", "An instability that the Fermi surface causes between the calculated wavevectors could be missed, as could a weak one to a uniform strain.", "The Debye temperature is that of a Debye spectrum with the same mean frequency, and can lie far from the usual one, which rests on the sound waves.", "The dispersion's lines are in the reciprocal axes of the conventional cell, and run from Γ up to the wave that doubles the primitive cell. A point with * is interpolated, which is least sure for the lowest branches, and can make a real mode imaginary.", "Wavevectors q are in the reciprocal axes of the conventional cell.", "The values leave out spin–orbit coupling.", "The remaining notes are on the crystal's structure and ground state.", "r²SCAN+rVV10 puts Cu's and Ag's filled d levels too high, so such a compound's gap is typically 0.6 to 1.1 eV too narrow, and can close."], "caution": "Some of these results are doubtful; see the notes after them.", "structure": {"cell": {"a": 8.212, "b": 7.027, "c": 6.734}, "sites": [["Cu", "4b", 0.2496, 0.1656, 0], ["Hg", "2a", 0, 0.3434, 0.4963], ["Sn", "2a", 0, 0.6696, 0.0016], ["Se", "2a", 0, 0.3152, 0.1011], ["Se", "2a", 0, 0.7033, 0.6192], ["Se", "4b", 0.2453, 0.8516, 0.1437]], "relaxed_in": "r²SCAN+rVV10", "starting_structure": "a calculated one from the Open Quantum Materials Database"}, "values": {"has_imaginary_modes": false, "highest_frequency_cm-1": 238, "optical_frequencies_at_gamma_cm-1": [26, 32, 32, 37, 40, 47, 49, 56, 56, 59, 63, 68, 73, 76, 104, 113, 120, 122, 131, 132, 137, 149, 158, 163, 166, 168, 168, 171, 172, 175, 179, 182, 184, 190, 190, 192, 196, 196, 198, 220, 220, 221, 222, 227, 236], "frequencies_at_zone_boundary_cm-1": {"q = (0, 1/2, 0)": [23, 26, 29, 31, 34, 38, 39, 41, 42, 45, 56, 61, 64, 64, 70, 73, 82, 86, 108, 122, 125, 130, 130, 138, 154, 159, 162, 164, 168, 169, 171, 172, 178, 182, 182, 184, 188, 189, 192, 195, 196, 198, 220, 220, 221, 224, 230, 238], "q = (0, 0, 1/2)": [27, 27, 28, 28, 35, 35, 38, 38, 49, 49, 53, 53, 65, 65, 65, 65, 94, 94, 117, 117, 131, 131, 135, 135, 158, 158, 160, 160, 169, 169, 175, 175, 181, 181, 185, 185, 190, 190, 191, 191, 194, 194, 220, 220, 225, 225, 231, 231], "q = (0, 1/2, 1/2)": [29, 29, 34, 34, 37, 37, 43, 43, 52, 52, 58, 58, 58, 58, 64, 64, 102, 102, 119, 119, 121, 121, 136, 136, 159, 159, 160, 160, 170, 170, 173, 173, 184, 184, 187, 187, 187, 187, 190, 190, 194, 194, 221, 221, 224, 224, 233, 233], "q = (1/2, 0, 0)": [30, 30, 31, 31, 38, 38, 46, 46, 52, 52, 64, 64, 68, 68, 73, 73, 75, 75, 118, 118, 123, 123, 131, 131, 159, 159, 162, 162, 166, 166, 172, 172, 178, 178, 184, 184, 189, 189, 194, 194, 202, 202, 221, 221, 223, 223, 233, 233], "q = (1/2, 0, 1/2)": [33, 33, 34, 34, 37, 37, 50, 50, 53, 53, 59, 59, 66, 66, 69, 69, 102, 102, 105, 105, 129, 129, 133, 133, 158, 158, 163, 163, 168, 168, 170, 170, 181, 181, 186, 186, 187, 187, 194, 194, 197, 197, 222, 222, 225, 225, 230, 230], "q = (1/2, 1/2, 0)": [33, 33, 35, 35, 38, 38, 48, 48, 51, 51, 61, 61, 68, 68, 71, 71, 94, 94, 104, 104, 127, 127, 132, 132, 159, 159, 161, 161, 167, 167, 171, 171, 178, 178, 184, 184, 190, 190, 192, 192, 200, 200, 220, 220, 226, 226, 231, 231], "q = (1/2, 1/2, 1/2)": [35, 35, 35, 35, 38, 38, 52, 52, 56, 56, 61, 61, 62, 62, 63, 63, 113, 113, 115, 115, 123, 123, 126, 126, 158, 158, 162, 162, 168, 168, 170, 170, 181, 181, 186, 186, 187, 187, 193, 193, 198, 198, 223, 223, 228, 228, 228, 228]}, "dispersion_cm-1": {"(ζ, 0, 0)": {"ζ = 0": [0, 0, 0, 26, 32, 32, 37, 40, 47, 49, 56, 56, 59, 63, 68, 73, 76, 104, 113, 120, 122, 131, 132, 137, 149, 158, 163, 167, 168, 168, 171, 172, 175, 179, 182, 184, 190, 190, 192, 196, 196, 198, 220, 220, 221, 222, 227, 236], "ζ = 1/4*": [15, 16, 32, 34, 34, 38, 44, 45, 47, 52, 54, 56, 61, 64, 69, 73, 75, 96, 114, 122, 123, 128, 131, 134, 153, 158, 163, 164, 167, 169, 169, 173, 176, 178, 182, 185, 190, 190, 192, 194, 200, 200, 221, 222, 222, 224, 226, 235], "ζ = 1/2": [30, 30, 31, 31, 38, 38, 46, 46, 52, 52, 64, 64, 68, 68, 73, 73, 75, 75, 118, 118, 123, 123, 131, 131, 159, 159, 162, 162, 166, 166, 172, 172, 178, 178, 184, 184, 189, 189, 194, 194, 202, 202, 221, 221, 223, 223, 233, 233]}, "(0, ζ, 0)": {"ζ = 0": [0, 0, 0, 26, 32, 32, 37, 40, 47, 49, 56, 56, 59, 63, 68, 73, 76, 104, 113, 120, 122, 131, 132, 137, 149, 158, 163, 167, 168, 168, 171, 172, 175, 179, 182, 184, 190, 190, 192, 196, 196, 198, 220, 220, 221, 222, 227, 236], "ζ = 1/4*": [16, 16, 26, 34, 35, 37, 39, 40, 46, 50, 51, 59, 60, 61, 66, 71, 74, 106, 107, 121, 123, 130, 133, 137, 151, 159, 164, 165, 168, 168, 171, 174, 175, 179, 184, 185, 188, 190, 192, 195, 196, 198, 220, 220, 221, 223, 229, 237], "ζ = 1/2": [23, 26, 29, 31, 34, 38, 39, 41, 42, 45, 56, 61, 64, 64, 70, 73, 82, 86, 108, 122, 125, 130, 130, 138, 154, 159, 162, 164, 168, 169, 171, 172, 178, 182, 182, 184, 188, 189, 192, 195, 196, 198, 220, 220, 221, 224, 230, 238]}, "(0, 0, ζ)": {"ζ = 0": [0, 0, 0, 26, 32, 32, 37, 40, 47, 49, 56, 56, 59, 63, 68, 73, 76, 104, 113, 120, 122, 131, 132, 137, 149, 158, 163, 167, 168, 168, 171, 172, 175, 179, 182, 184, 190, 190, 192, 196, 196, 198, 220, 220, 221, 222, 227, 236], "ζ = 1/4*": [18, 18, 27, 31, 34, 36, 39, 39, 48, 53, 53, 57, 58, 64, 64, 69, 71, 110, 113, 119, 127, 130, 132, 137, 152, 158, 163, 164, 168, 170, 171, 174, 176, 182, 184, 186, 189, 190, 190, 195, 195, 196, 220, 220, 223, 224, 228, 234], "ζ = 1/2": [27, 27, 28, 28, 35, 35, 38, 38, 49, 49, 53, 53, 65, 65, 65, 65, 94, 94, 117, 117, 131, 131, 135, 135, 158, 158, 160, 160, 169, 169, 175, 175, 181, 181, 185, 185, 190, 190, 191, 191, 194, 194, 220, 220, 225, 225, 231, 231]}}, "density_of_states": {"bin_width_cm-1": 20, "percent_of_modes": [0, 13, 11, 10, 2, 5, 9, 4, 14, 18, 1, 12]}, "mean_frequency_cm-1": 130, "mean_frequency_by_element_cm-1": {"Cu": 120, "Hg": 59, "Sn": 136, "Se": 152}, "debye_temperature_of_the_mean_frequency_K": 250, "widest_gap_cm-1": 18, "branch_groups": [{"branches": 24, "range_cm-1": [0, 138], "kinetic_energy_percent": {"Cu": 32, "Se": 30, "Hg": 23, "Sn": 14}}, {"branches": 18, "range_cm-1": [149, 202], "kinetic_energy_percent": {"Se": 73, "Cu": 23}}, {"branches": 6, "range_cm-1": [220, 238], "kinetic_energy_percent": {"Se": 60, "Sn": 39}}], "zero_point_energy_meV_per_atom": 24.3, "vibrational_free_energy_meV_per_atom": {"50 K": 23, "100 K": 16, "200 K": -11, "298 K": -48, "600 K": -208, "1000 K": -480}, "vibrational_entropy_J_per_K_mol_atoms": {"50 K": 7.8, "100 K": 17.8, "200 K": 32.3, "298 K": 41.7, "600 K": 58.7, "1000 K": 71.4}, "isochoric_heat_capacity_J_per_K_mol_atoms": {"50 K": 10.5, "100 K": 18.2, "200 K": 22.8, "298 K": 23.9, "600 K": 24.7, "1000 K": 24.9}, "isochoric_specific_heat_at_298_K_J_per_g_K": 0.251, "mean_on_site_force_constant_N_per_m": {"Cu": 65, "Hg": 65, "Sn": 172, "Se": 124}, "rms_displacement_along_one_axis_at_298_K_Å": {"Cu": 0.144, "Hg": 0.16, "Sn": 0.11, "Se": 0.118}, "rms_displacement_along_one_axis_at_0_K_Å": {"Cu": 0.055, "Hg": 0.045, "Sn": 0.04, "Se": 0.044}, "rms_displacement_by_axis_at_298_K_Å": {"Cu": {"a": 0.143, "b": 0.149, "c": 0.14}, "Hg": {"a": 0.168, "b": 0.161, "c": 0.153}, "Sn": {"a": 0.113, "b": 0.112, "c": 0.106}, "Se": {"a": 0.119, "b": 0.121, "c": 0.113}}}, "ground_state": {"method": "r²SCAN+rVV10", "program": "dft", "energy_above_hull_meV_per_atom": 12, "magnetic_order": "none"}, "notes_on_the_results": {"notes": ["The zone's boundary is listed only where a wave doubles the cell. The softest mode there has 53% of its kinetic energy on Hg, 28% on Se and 13% on Cu, and moves the atoms mostly along a. Hg moves furthest.", "It's calculated as a metal, without LO–TO splitting, so if the real crystal has a gap, the top of each band of modes may be too low.", "The remaining notes are on the crystal's structure and ground state.", "Another structure of this formula, a measured one (COD 1531986) in space group I-42m, lies 6 meV per atom below the crystal."]}, "run_times": {"this_property": ["r²SCAN+rVV10 single point, 134 runs: from 18 s (16 atoms, 128 k-points) to 5.7 min (32 atoms, 144 k-points) on 16 vCPUs, summing to 4.5 h.", "phonopy, phonon spectrum and thermal properties from given force constants (16 atoms): 2 s on 4 vCPUs (AMD EPYC).", "phonopy, phonon density of states from given force constants (16 atoms): 2 s on 4 vCPUs (AMD EPYC).", "phonopy, phonon dispersion from given force constants (16 atoms): 2 s on 4 vCPUs (AMD EPYC).", "Together these used 72 vCPU-hours."]}}